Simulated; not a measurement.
{"formula": "Ba5Sr4In4", "space_group": "I4/m", "property": "surface energy and work function", "of": {"face": "(1 1 0)", "terminations": ["Ba, with In at 1.22 Å beneath it as cut", "Sr, with In at 0.45 Å beneath it as cut"]}, "method": {"name": "r²SCAN on a slab", "program": "dft", "known_error": "In our r²SCAN tests on four faces of Fe and Ni, work functions were 0.25 to 1.0 eV too low, and Fe's mean surface energy matched measurement; other magnets' are untested."}, "notes": ["The slab was started in the crystal's magnetic order, and no other was tried at the face.", "The surface stress is rough: in our test on one face of a metal, it went from 0.8 to 1.9 N/m with the mesh and the thickness.", "The slab's two sides differ, so its energy and stress are their means, and any pair of numbers is in the order of the terminations.", "The slab is bare and stoichiometric. A learned potential (PET-OMat) chose its cut and starting positions, from which r²SCAN relaxed it, with its middle held. A reconstruction may have been missed, and no other thickness was tried."], "caution": "The crystal's structure or ground state is in some doubt; see the notes after the results.", "values": {"mean_surface_energy_J_per_m2": 0.47, "work_function_eV": [2.28, 2.67], "mean_tensile_surface_stress_averaged_over_directions_N_per_m": 0.1, "outer_atoms_move_out_from_slab_middle_A": [{"Ba": -0.12}, {"Sr": 0.1}]}, "structure": {"cell": {"a": 13.822, "c": 5.928}, "sites": [["Ba", "2a", 0, 0, 0], ["Ba", "8h", 0.1149, 0.3733, 0], ["Sr", "8h", 0.3143, 0.6095, 0], ["In", "8h", 0.1042, 0.7627, 0]], "relaxed_in": "r²SCAN", "starting_structure": "a calculated one, made by putting other elements into a structure from the Materials Project or the Crystallography Open Database and relaxing it with the learned potential PET-OMat", "slab": {"atoms": 26, "thickness_A": 19.5, "surface_cell": {"a": 5.93, "b": 10.21, "gamma": 73.1}}}, "ground_state": {"method": "r²SCAN", "program": "dft", "energy_above_hull_meV_per_atom": 21, "magnetic_order": "ferromagnetic", "kind_of_order_is_decided_in_this_method": false}, "notes_on_the_results": {"notes": ["The cut breaks 6.9 Ba–Ba (4.47 Å), 6.9 Ba–Sr (4.20 to 4.27 Å), 6.9 Sr–In (4.25 Å), 5.2 Ba–In (3.56 to 3.58 Å) and 3.5 Sr–Sr (4.21 Å) bonds per nm², for the two new faces together.", "Another cut of this face gives 0.46 J/m², as the mean of its two sides.", "Another cut of this face gives 0.56 J/m².", "The remaining notes are on the crystal's structure and ground state.", "The magnetic order is undecided, since a rougher run with opposed spins, which are slight within the atomic spheres, ended near or below parallel spins and wasn't followed up. DFT often gives a metal weak moments that the real one lacks, so this one's may not be real."]}, "run_times": {"this_property": ["The learned potential PET-OMat, first guess at the structure, which DFT may not use (13 atoms): 15 s on 4 vCPUs (Intel Xeon).", "The learned potential PET-OMat, screening and relaxations of candidate slabs, 3 runs (at most 96 atoms): from 47 s (1 face) to 3.2 min (13 faces) on 16 vCPUs (AMD EPYC), summing to 5.2 min.", "r²SCAN relaxation in a fixed cell, 6 runs (spin-polarised, cell with vacuum): from 5.8 min (26 atoms, 28 k-points, 5 steps) to 21 min (26 atoms, 28 k-points, 7 steps) on 16 vCPUs, summing to 84 min.", "r²SCAN single point, 10 runs (spin-polarised): from 2.6 min (13 atoms, 400 k-points) to 27 min (26 atoms, 60 k-points, cell with vacuum) on 16 vCPUs (Intel Xeon), summing to 1.9 h.", "Together these used 54 vCPU-hours.", "These runs were for 6 cuts of its faces together."]}}